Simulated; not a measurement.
{"formula": "RbGeI3", "space_group": "P2_12_12_1", "property": "piezoelectric response", "method": {"name": "r²SCAN+rVV10, from the Berry phases and stresses of strained cells, the Born charges and the vibrations at Γ, at 0 K, with the response to a field in r²SCAN", "program": "dft", "known_error": "In our tests of r²SCAN on three crystals like wurtzite, d₃₃ was 2 to 20% from the measured one, and a soft crystal's coefficients, or those whose electrons' and atoms' parts largely cancel, can be much further off."}, "notes": ["The coefficients are the independent ones of one domain, in Voigt's notation, with x along a and y in the plane of a and b. e is for a held strain, and d for a free crystal. Both change sign in the inverted crystal.", "The values leave out spin–orbit coupling.", "The remaining notes are on the crystal's structure and ground state.", "The gap of a halide in r²SCAN+rVV10 is typically 25 to 35% too narrow, by our tests.", "With spin–orbit coupling a gap in r²SCAN+rVV10 is usually too narrow, so it needn't be nearer the real one than the gap without."], "caution": "The crystal's structure or ground state is in some doubt; see the notes after the results.", "values": {"largest_longitudinal_e_C_per_m2": 0.03, "largest_longitudinal_d_pC_per_N": 1.7, "largest_shear_d_pC_per_N": 11.7, "size_of_hydrostatic_d_pC_per_N": 0.0, "largest_longitudinal_g_mV_m_per_N": 10.1, "largest_thickness_coupling_k2_percent": 0.0, "largest_shear_thickness_coupling_k2_percent": 0.1, "largest_clamped_film_e31f_C_per_m2": 0.11, "largest_harvesting_figure_GPa": 0.03, "e_C_per_m2": {"e14": 0.11, "e25": 0.0, "e36": -0.04}, "d_pC_per_N": {"d14": 11.7, "d25": 0.0, "d36": -2.7}, "elastic_constants_GPa": {"C11": 14.0, "C12": 10.0, "C13": 7.0, "C22": 20.6, "C23": 13.4, "C33": 30.3, "C44": 9.6, "C55": 11.5, "C66": 14.9}}, "structure": {"cell": {"a": 4.482, "b": 10.151, "c": 16.785}, "sites": [["Rb", "4a", 0.0046, 0.1717, 0.3295], ["Ge", "4a", 0.0304, 0.4088, 0.9383], ["I", "4a", 0.0081, 0.7751, 0.3874], ["I", "4a", 0.0068, 0.5412, 0.7899], ["I", "4a", 0.0119, 0.417, 0.5014]], "relaxed_in": "r²SCAN+rVV10", "starting_structure": "a calculated one from the Materials Project"}, "ground_state": {"method": "r²SCAN+rVV10", "program": "dft", "energy_above_hull_meV_per_atom": 0, "magnetic_order": "none"}, "notes_on_the_results": {"notes": ["The longitudinal e is largest in size along (x, y, z) = (0.58, 0.58, 0.58), at +0.03 C/m². Of that, −0.06 comes from the electrons with the atoms held, and +0.09 from the atoms' shifts, to which the vibration at 50 cm⁻¹ (64% I, 20% Rb and 16% Ge, by kinetic energy) gives +0.05.", "A plate's most nearly longitudinal thickness vibration has a coupling k² of under 0.1%, however the plate is cut. A shear thickness vibration's k² is up to 0.1%, with the normal along (x, y, z) = (0.54, 0.84, 0.00). Its motion is along (x, y, z) = (0.00, 0.00, 1.00), with an e of 0.05 C/m² in size and a stiffness at zero field of 10.2 GPa. The static permittivity along that normal is 22.9.", "In a film that its substrate holds in the plane, the transverse coefficient e₃₁,f, which is the charge on its faces for a stretch in the plane, is up to 0.11 C/m² in size, with the film's normal along a. With that normal, e₃₁,f is −0.11 C/m² for a stretch along (x, y, z) = (0.00, 0.71, −0.71), against +0.11 for one across that. Of the −0.11, +0.07 comes from the electrons with the atoms held, and −0.18 from the atoms' shifts, to which the vibration at 50 cm⁻¹ (64% I, 20% Rb and 16% Ge, by kinetic energy) gives −0.12. The harvesting figure e₃₁,f²/ε is under 0.1 GPa.", "In size, the largest longitudinal d is 1.7 pC/N, along (x, y, z) = (0.58, 0.58, 0.58). The largest voltage coefficient g of a plate with electrodes on its faces, which is d over the free crystal's permittivity, both along its normal, is 10.1 mV m/N, along (x, y, z) = (0.37, 0.65, 0.66). The largest shear coefficient of any cut is 11.7 pC/N in size, with the field along a, and the shear in the plane normal to the field. The crystal isn't polar, so an equal pressure on all sides gives no polarisation.", "The remaining notes are on the crystal's structure and ground state.", "The ground state's band edges weren't searched for again with spin–orbit coupling, so its gap with that may be too wide."]}, "run_times": {"this_property": ["r²SCAN+rVV10 finite-difference Γ-point phonons with their ground state (20 atoms, 20 k-points): 6.3 min on 16 vCPUs (Intel Xeon).", "r²SCAN DFPT permittivity and Born charges with their ground state (20 atoms, 20 k-points, further k-points of its own for the field's response): 98 s on 16 vCPUs (Intel Xeon).", "r²SCAN+rVV10 single point with Berry-phase polarisation, 7 runs (20 atoms, 36 k-points): 23 to 39 s each on 16 vCPUs (Intel Xeon), summing to 3.7 min.", "Together these used 3.1 vCPU-hours."]}}